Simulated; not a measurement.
{"formula": "C30H22Br8Cd2N4O12", "space_group": "P-1", "property": "electric field gradients and quadrupole couplings", "method": {"name": "r²SCAN+rVV10", "program": "dft", "known_error": "In our tests on 74 crystals, 83 quadrupole couplings of various elements lay typically 10% from the measured ones, and within 25% four times in five, though small ones can be far off."}, "notes": ["The gradients are for atoms at rest. Vzz is the tensor's principal value of largest size. A coupling is the size of eQVzz/h, for the isotope's tabulated quadrupole moment Q (Stone, IAEA, INDC(NDS)-0833, 2021). A site's number counts its element's sites in the structure's order.", "Our tests had no ²H, and no ¹⁴N in a molecule. Where water or a CH₃, NH₃ or NH₄ group turns, a measured coupling is an average, and can be far smaller.", "The remaining notes are on the crystal's structure and ground state.", "The gap in r²SCAN+rVV10 is typically 20 to 30% too narrow, by our tests."], "caution": "Some of these results are doubtful; see the notes after them.", "structure": {"cell": {"a": 9.302, "b": 8.705, "c": 13.464, "alpha": 71.21, "beta": 87.48, "gamma": 66.91}, "sites": [["N", "2i", 0.1212, 0.0473, 0.3037], ["N", "2i", 0.1155, 0.1235, 0.131], ["H", "2i", 0.0832, 0.8992, 0.7898], ["H", "2i", 0.125, 0.7246, 0.6491], ["H", "2i", 0.189, 0.4375, 0.0192], ["H", "2i", 0.1229, 0.442, 0.1287], ["H", "2i", 0.176, 0.4034, 0.8575], ["H", "2i", 0.2744, 0.6893, 0.4042], ["H", "2i", 0.3146, 0.5975, 0.5433], ["H", "2i", 0.3, 0.2096, 0.9215], ["H", "2i", 0.3565, 0.0169, 0.3368], ["H", "2i", 0.354, 0.1049, 0.121], ["H", "2i", 0.3892, 0.7523, 0.4702], ["Cd", "2i", 0.0143, 0.2094, 0.9617], ["C", "2i", 0.006, 0.537, 0.3905], ["C", "2i", -0.0079, 0.4275, 0.7276], ["C", "2i", 0.0346, 0.0943, 0.2127], ["C", "2i", 0.0634, 0.0208, 0.405], ["C", "2i", 0.0738, 0.8463, 0.5832], ["C", "2i", 0.1413, 0.8637, 0.488], ["C", "2i", 0.133, 0.3848, 0.5682], ["C", "2i", 0.1388, 0.4206, 0.4599], ["C", "2i", 0.2667, 0.0463, 0.2778], ["C", "2i", 0.2618, 0.0939, 0.1707], ["C", "2i", 0.2873, 0.718, 0.4757], ["C", "2i", 0.3112, 0.8769, 0.9582], ["C", "2i", 0.4097, 0.6815, 0.9795], ["C", "2i", 0.4487, 0.6119, 0.8977], ["C", "2i", 0.4635, 0.5679, 0.0823], ["O", "2i", 0.0218, 0.7124, 0.2178], ["O", "2i", 0.0093, 0.5396, 0.7601], ["O", "2i", 0.1621, 0.5055, 0.0677], ["O", "2i", 0.1638, 0.9197, 0.9664], ["O", "2i", 0.222, 0.3206, 0.928], ["O", "2i", 0.3785, 0.979, 0.9346], ["Br", "2i", 0.3259, 0.3179, 0.402], ["Br", "2i", 0.3143, 0.2359, 0.6633], ["Br", "2i", 0.3827, 0.7697, 0.7582], ["Br", "2i", 0.4152, 0.6659, 0.1913]], "relaxed_in": "r²SCAN+rVV10", "starting_structure": "a measured one from the Crystallography Open Database"}, "values": {"sites": {"N1": {"Vzz_1e21_V_per_m2": -5.19, "asymmetry": 0.16, "isotope": "14N", "quadrupole_coupling_size_MHz": 2.57, "highest_NQR_line_MHz": 2.03}, "N2": {"Vzz_1e21_V_per_m2": -5.07, "asymmetry": 0.47, "isotope": "14N", "quadrupole_coupling_size_MHz": 2.5, "highest_NQR_line_MHz": 2.17}, "H1": {"Vzz_1e21_V_per_m2": 2.89, "asymmetry": 0.11, "isotope": "2H", "quadrupole_coupling_size_MHz": 0.2, "highest_NQR_line_MHz": 0.155}, "H2": {"Vzz_1e21_V_per_m2": 2.81, "asymmetry": 0.08, "isotope": "2H", "quadrupole_coupling_size_MHz": 0.194, "highest_NQR_line_MHz": 0.15}, "H3": {"Vzz_1e21_V_per_m2": 3.46, "asymmetry": 0.13, "isotope": "2H", "quadrupole_coupling_size_MHz": 0.239, "highest_NQR_line_MHz": 0.187}, "H4": {"Vzz_1e21_V_per_m2": 3.68, "asymmetry": 0.12, "isotope": "2H", "quadrupole_coupling_size_MHz": 0.254, "highest_NQR_line_MHz": 0.198}, "H5": {"Vzz_1e21_V_per_m2": 3.55, "asymmetry": 0.1, "isotope": "2H", "quadrupole_coupling_size_MHz": 0.246, "highest_NQR_line_MHz": 0.19}, "H6": {"Vzz_1e21_V_per_m2": 2.77, "asymmetry": 0.03, "isotope": "2H", "quadrupole_coupling_size_MHz": 0.191, "highest_NQR_line_MHz": 0.145}, "H7": {"Vzz_1e21_V_per_m2": 2.79, "asymmetry": 0.04, "isotope": "2H", "quadrupole_coupling_size_MHz": 0.193, "highest_NQR_line_MHz": 0.147}, "H8": {"Vzz_1e21_V_per_m2": 3.33, "asymmetry": 0.11, "isotope": "2H", "quadrupole_coupling_size_MHz": 0.23, "highest_NQR_line_MHz": 0.179}, "H9": {"Vzz_1e21_V_per_m2": 3.01, "asymmetry": 0.1, "isotope": "2H", "quadrupole_coupling_size_MHz": 0.208, "highest_NQR_line_MHz": 0.161}, "H10": {"Vzz_1e21_V_per_m2": 2.83, "asymmetry": 0.09, "isotope": "2H", "quadrupole_coupling_size_MHz": 0.195, "highest_NQR_line_MHz": 0.151}, "H11": {"Vzz_1e21_V_per_m2": 2.77, "asymmetry": 0.03, "isotope": "2H", "quadrupole_coupling_size_MHz": 0.192, "highest_NQR_line_MHz": 0.145}, "Cd": {"Vzz_1e21_V_per_m2": -8.87, "asymmetry": 0.87}, "C1": {"Vzz_1e21_V_per_m2": 1.85, "asymmetry": 0.15}, "C2": {"Vzz_1e21_V_per_m2": 3.49, "asymmetry": 0.05}, "C3": {"Vzz_1e21_V_per_m2": -2.22, "asymmetry": 0.11}, "C4": {"Vzz_1e21_V_per_m2": -2.86, "asymmetry": 0.58}, "C5": {"Vzz_1e21_V_per_m2": 2.67, "asymmetry": 0.17}, "C6": {"Vzz_1e21_V_per_m2": 2.63, "asymmetry": 0.24}, "C7": {"Vzz_1e21_V_per_m2": 2.53, "asymmetry": 0.93}, "C8": {"Vzz_1e21_V_per_m2": -2.33, "asymmetry": 1.0}, "C9": {"Vzz_1e21_V_per_m2": -2.4, "asymmetry": 0.73}, "C10": {"Vzz_1e21_V_per_m2": -2.25, "asymmetry": 0.05}, "C11": {"Vzz_1e21_V_per_m2": 0.94, "asymmetry": 0.27}, "C12": {"Vzz_1e21_V_per_m2": 3.37, "asymmetry": 0.36}, "C13": {"Vzz_1e21_V_per_m2": 1.66, "asymmetry": 0.05}, "C14": {"Vzz_1e21_V_per_m2": 2.7, "asymmetry": 0.83}, "C15": {"Vzz_1e21_V_per_m2": -2.33, "asymmetry": 0.97}, "O1": {"Vzz_1e21_V_per_m2": -10.8, "asymmetry": 0.74, "isotope": "17O", "quadrupole_coupling_size_MHz": 6.71, "highest_NQR_line_MHz": 1.85}, "O2": {"Vzz_1e21_V_per_m2": -13.1, "asymmetry": 0.45, "isotope": "17O", "quadrupole_coupling_size_MHz": 8.08, "highest_NQR_line_MHz": 2.34}, "O3": {"Vzz_1e21_V_per_m2": -13.5, "asymmetry": 0.75, "isotope": "17O", "quadrupole_coupling_size_MHz": 8.38, "highest_NQR_line_MHz": 2.31}, "O4": {"Vzz_1e21_V_per_m2": 11.0, "asymmetry": 0.71, "isotope": "17O", "quadrupole_coupling_size_MHz": 6.79, "highest_NQR_line_MHz": 1.88}, "O5": {"Vzz_1e21_V_per_m2": -11.8, "asymmetry": 0.95, "isotope": "17O", "quadrupole_coupling_size_MHz": 7.3, "highest_NQR_line_MHz": 1.95}, "O6": {"Vzz_1e21_V_per_m2": -13.0, "asymmetry": 0.31, "isotope": "17O", "quadrupole_coupling_size_MHz": 8.05, "highest_NQR_line_MHz": 2.37}, "Br1": {"Vzz_1e21_V_per_m2": 78.5, "asymmetry": 0.12, "Vzz_axis": "towards a neighbouring C", "isotope": "79Br", "quadrupole_coupling_size_MHz": 586, "highest_NQR_line_MHz": 294}, "Br2": {"Vzz_1e21_V_per_m2": 78.0, "asymmetry": 0.12, "Vzz_axis": "towards a neighbouring C", "isotope": "79Br", "quadrupole_coupling_size_MHz": 582, "highest_NQR_line_MHz": 292}, "Br3": {"Vzz_1e21_V_per_m2": 77.0, "asymmetry": 0.14, "Vzz_axis": "towards a neighbouring C", "isotope": "79Br", "quadrupole_coupling_size_MHz": 575, "highest_NQR_line_MHz": 289}, "Br4": {"Vzz_1e21_V_per_m2": 79.7, "asymmetry": 0.13, "Vzz_axis": "towards a neighbouring C", "isotope": "79Br", "quadrupole_coupling_size_MHz": 595, "highest_NQR_line_MHz": 298}}}, "ground_state": {"method": "r²SCAN+rVV10", "program": "dft", "energy_above_hull_meV_per_atom": 291, "magnetic_order": "none"}, "notes_on_the_results": {"notes": ["By Löwdin's projections, Br1's p orbital along the axis of Vzz holds 1.17 electrons, and the two across it 1.93 each on average; Br2's p orbital along the axis of Vzz holds 1.18 electrons, and the two across it 1.93 each on average; Br4's p orbital along the axis of Vzz holds 1.17 electrons, and the two across it 1.93 each on average. These counts move charge from anions to cations, so they compare only between sites with like neighbours, and to about 0.03 electron. In our tests such counts followed large changes of a gradient, but not always those of about 10%.", "Where the asymmetry is near 1, Vzz's sign and axis say little.", "The remaining notes are on the crystal's structure and ground state.", "The crystal's relaxation moved far from the starting structure.", "Its cell's b ends 7% shorter than in the measured structure from which it began, which is beyond the usual error."]}, "run_times": {"this_property": ["r²SCAN+rVV10 single point with electric field gradients (78 atoms, 60 k-points): 52 s on 16 vCPUs (AMD EPYC).", "r²SCAN+rVV10 single point (78 atoms, 60 k-points): 1.7 min on 16 vCPUs (AMD EPYC).", "Together these used 42 vCPU-minutes."]}}